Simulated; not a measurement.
{"formula": "K4PoSe", "space_group": "P4/mmm", "property": "effective masses", "method": {"name": "r²SCAN+rVV10 without spin–orbit coupling or phonons, as the bare bands' conductivity masses, averaged over each edge's carriers at 300 K", "program": "The DFT code and BoltzTraP2 26.3.1", "known_error": "Without spin–orbit coupling, masses in compounds of Tl, Pb, Bi, Po or At can be far off, and in our tests on two lead chalcogenides were about four times the measured ones or more."}, "notes": ["A carrier's mass is the harmonic mean over directions.", "The distance to the next band is the least at one k-point, among the states within 0.1 eV of the edge.", "Spin–orbit coupling on its heavy atoms can change the masses markedly.", "Values are capped at 50 mₑ. A heavier mass is only rough, and the interpolation's noise can make it far too light.", "The remaining notes are on the crystal's structure and ground state.", "Nearly all the compounds of Po from which the hull is built are copies of like elements' compounds, so a missing competing phase is likelier than usual.", "Without spin–orbit coupling, the gap in r²SCAN+rVV10 of a compound of Pb, Bi or Po can be far wider than the real one, as it is in PbTe and Bi₂Te₃.", "With spin–orbit coupling a gap in r²SCAN+rVV10 is usually too narrow, so it needn't be nearer the real one than the gap without."], "caution": "Some of these results are doubtful; see the notes after them.", "structure": {"cell": {"a": 5.609, "c": 8.012}, "sites": [["K", "4i", 0, 0.5, 0.2668], ["Po", "1a", 0, 0, 0], ["Se", "1d", 0.5, 0.5, 0.5]], "relaxed_in": "r²SCAN+rVV10", "starting_structure": "a guess, made by putting other elements into another crystal's structure, with its cell estimated from like compounds, by learned potentials and a fit to DFT's volumes"}, "values": {"electron_mass_mₑ": 0.31, "electron_masses_by_direction_mₑ": {"in the ab plane": 0.32, "along c": 0.29}, "electron_density_of_states_mass_mₑ": 0.3, "effective_density_of_conduction_states_at_300_K_per_cm3": 4.2e+18, "conduction_bottom_at": "Γ", "distance_to_the_next_conduction_band_eV": 1.01, "hole_mass_mₑ": 3.0, "hole_masses_by_direction_mₑ": {"in the ab plane": 2.0, "along c": "over 50"}, "hole_density_of_states_mass_mₑ": 10, "effective_density_of_valence_states_at_300_K_per_cm3": 8.2e+20, "valence_top_at": "R", "distance_to_the_next_valence_band_eV": 0.0}, "ground_state": {"method": "r²SCAN+rVV10", "program": "dft", "energy_above_hull_meV_per_atom": 17, "magnetic_order": "none"}, "notes_on_the_results": {"notes": ["Holes, whose edge lies at R: 2.00 mₑ in the ab plane and 260 along c, with a harmonic mean of 2.99. Their density-of-states mass, with all bands and valleys, is 10.2 mₑ. At the edge's own wavevector, the next band lies 0.24 eV lower. Among the states within 0.1 eV of the edge, that vertical distance falls to zero.", "With spin–orbit coupling the valence top is at Z, so the holes' masses may differ from these."]}, "run_times": {"this_property": ["r²SCAN+rVV10 single point with band energies, 3 runs (6 atoms, 36 k-points): from 14 s (bands at 1 k-point) to 27 s (bands at 43 k-points) on 4 vCPUs (Intel Xeon), summing to 60 s.", "r²SCAN+rVV10 single point with band energies, 4 runs (6 atoms, 36 k-points): from 12 s (bands at 168 k-points) to 25 s (bands at 320 k-points) on 16 vCPUs (Intel Xeon), summing to 74 s.", "BoltzTraP2, band interpolation and Boltzmann transport (6 atoms, 6 bands, 454 irreducible k-points): 8 s on 4 vCPUs (AMD EPYC).", "Together these used 24 vCPU-minutes."]}}